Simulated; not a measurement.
{"formula": "AgBiIn4Se8", "space_group": "R3m", "property": "plasma frequency and Fermi velocity", "method": {"name": "r²SCAN+rVV10", "program": "The DFT code and BoltzTraP2 26.3.1", "known_error": "In our tests on 28 metals, its plasma frequencies missed the measured ones by 13% in the median and were mostly too high, most of all in the magnets Fe and FeSn, at 1.7 and 2.6 times the measured."}, "notes": ["BoltzTraP2 interpolated the bands from 417 irreducible k-points. The sums over the Fermi surface are at 300 K, without spin–orbit coupling. The plasma frequency is Drude's, unscreened. All electrons are taken to have one mean free path λ, which isn't calculated. Correlations that make electrons heavier are left out.", "The remaining notes are on the crystal's structure and ground state.", "r²SCAN+rVV10 puts Cu's and Ag's filled d levels too high, so such a compound's gap is typically 0.6 to 1.1 eV too narrow, and can close."], "caution": "Some of these results are doubtful; see the notes after them.", "values": {"plasma_frequency_eV": 0.28, "rms_fermi_velocity_1e5_m_per_s": 2.04, "resistivity_times_mean_free_path_1e-16_ohm_m2": null, "lowest_plasma_frequency_eV": 0.28, "highest_plasma_frequency_eV": 0.29, "resistivity_times_mean_free_path_along_best_axis_1e-16_ohm_m2": null, "resistivity_times_mean_free_path_along_worst_axis_1e-16_ohm_m2": null}, "structure": {"cell": {"a": 8.112, "c": 19.965}, "sites": [["Ag", "3a", 0, 0, 0], ["Bi", "3a", 0, 0, 0.3657], ["In", "3a", 0, 0, 0.7483], ["In", "9b", 0.1589, 0.8411, 0.2068], ["Se", "3a", 0, 0, 0.1295], ["Se", "3a", 0, 0, 0.6136], ["Se", "9b", 0.1601, 0.8399, 0.4633], ["Se", "9b", 0.1713, 0.8287, 0.9486]], "relaxed_in": "r²SCAN+rVV10", "starting_structure": "a calculated one from the Alexandria database"}, "ground_state": {"method": "r²SCAN+rVV10", "program": "dft", "energy_above_hull_meV_per_atom": 22, "magnetic_order": "none"}, "notes_on_the_results": {"notes": ["The plasma frequency is 0.28 eV in the ab plane and 0.29 along c, with a root mean square of 0.28. On their own k-mesh, these sums have 0.020 states per eV and atom at the Fermi level.", "The resistivity times λ is 1600 × 10⁻¹⁶ Ω m² in the ab plane and 1500 along c, with a harmonic mean of 1600. A product of over 999 isn't given as a value, since it is only rough, and the k-mesh's noise can make it far too low.", "In this method it has few carriers, whose number rests on a slight overlap of the bands, so these figures are only rough."]}, "run_times": {"this_property": ["r²SCAN+rVV10 single point with band energies, 7 runs (14 atoms, 5×5×5 k-mesh): from 15 s (bands at 32 k-points) to 75 s (bands at 320 k-points) on 16 vCPUs (AMD EPYC), summing to 5.5 min.", "BoltzTraP2, band interpolation and Boltzmann transport, 4 runs (14 atoms, 4 bands): from 3 s (32 irreducible k-points) to 3 s (417 irreducible k-points) on 4 vCPUs (AMD EPYC), summing to 12 s.", "Together these used 89 vCPU-minutes."]}}